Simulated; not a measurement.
{"formula": "Sc2MgC", "space_group": "P6_3/mmc", "property": "magnetic ground state among collinear orders", "method": {"name": "r²SCAN", "program": "dft", "known_error": "On metals with no moment on V to Ni or in an f shell in our tests, it told rightly whether a magnet has a net moment or is an antiferromagnet in 4 of 7, gave moments to 7 of 18 that have no magnetic order, and made weak magnets' moments several times too large. Its competing phases and elements may have used any of our builds. Put on one zero, their energies agreed within 0.13 meV per atom in nine of ten, but about one magnetic run in fifty ended in another state."}, "notes": ["The moments are spins alone, and a site's is that within a sphere whose radius is about 0.4 of its atom's shortest bond."], "caution": "Some of these results are doubtful; see the notes after them.", "values": {"magnetic_order": "antiferromagnetic", "kind_of_order_is_decided_in_this_method": true, "net_moment_μB_per_formula_unit": 0.0, "site_moments_μB": {"Sc": [0.11, -0.11]}, "list_of_orders": [{"order": "the ground state's order", "energy_meV_per_magnetic_atom": -19.7}, {"order": "parallel spins", "energy_meV_per_magnetic_atom": 0}, {"order": "no moments", "energy_meV_per_magnetic_atom": 12.4}]}, "structure": {"cell": {"a": 3.32, "c": 16.253}, "sites": [["Sc", "4f", "1/3", "2/3", 0.5753], ["Mg", "2c", "1/3", "2/3", 0.25], ["C", "2a", 0, 0, 0]], "relaxed_in": "r²SCAN", "starting_structure": "a calculated one, made by putting other elements into a structure from the Materials Project or the Crystallography Open Database and relaxing it with the learned potential PET-OMat"}, "ground_state": {"method": "r²SCAN", "program": "dft", "energy_above_hull_meV_per_atom": 8}, "notes_on_the_results": {"notes": ["By their coarse meshes of k-points, the list's energies can be several meV off.", "The crystal lies 8 meV per atom above another structure of this formula, one from Alexandria in space group R-3m.", "Spins are parallel out to 5.63 Å, and opposed in all of the Sc–Sc pairs at 5.68 Å and in none at 5.75 Å. The spins form (001) layers 2.5 to 5.7 Å apart, two up and two down. Only some starts reach its moments, and DFT often gives such a metal moments that the real one lacks, so this one's may not be real.", "This is the lowest state found from seven collinear starts. The list's distances and energies, per Sc, are from rougher runs with fewer k-points, on the structure relaxed from parallel spins. With the two compared states relaxed and with the full k-points, this state lies 16.6 meV per Sc below parallel spins. Most of the moment lies outside the spheres of the atoms that count as magnetic, so these energies aren't couplings between those atoms' spins. The list leaves out further states, from −11.3 up."]}}